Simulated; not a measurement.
{"formula": "TiPt3Al2", "space_group": "Pmmm", "property": "altermagnetism and spin splitting", "method": {"name": "r²SCAN", "program": "dft", "known_error": "Its classing of a given order agreed with a second analysis for all 137 antiferromagnets in our tests, so it is as sure as the calculated order and structure."}, "notes": ["These values belong to the calculated collinear order, which may well not be the real one, and another order would have others.", "The values leave out spin–orbit coupling.", "The remaining notes are on the crystal's structure and ground state.", "r²SCAN can give a metal moments that are too large, or that the real one lacks, and can choose the wrong order."], "caution": "The crystal's structure or ground state is in some doubt; see the notes after the results.", "values": {"is_altermagnet": false, "largest_spin_moment_within_a_sphere_μB": 0.32}, "structure": {"cell": {"a": 3.277, "b": 5.598, "c": 9.689}, "sites": [["Ti", "2m", 0, 0.2464, 0], ["Pt", "1d", 0.5, 0, 0.5], ["Pt", "1h", 0.5, 0.5, 0.5], ["Pt", "2s", 0.5, 0, 0.1866], ["Pt", "2t", 0.5, 0.5, 0.1849], ["Al", "4u", 0, 0.2506, 0.338]], "relaxed_in": "r²SCAN", "starting_structure": "a calculated one from the Alexandria database"}, "ground_state": {"method": "r²SCAN", "program": "dft", "energy_above_hull_meV_per_atom": 51, "magnetic_order": "antiferromagnetic"}, "notes_on_the_results": {"notes": ["In the calculated order, spins are parallel out to 2.76 Å, and opposed in all of the Ti–Ti pairs at 2.84 Å and in none at 3.28 Å. The real crystal's pattern can be another.", "It isn't an altermagnet, since a translation takes one spin's atoms to the other's, which makes the two spins' bands the same at every k-point. None of the orders that were searched is one.", "The remaining notes are on the crystal's structure and ground state.", "The crystal's relaxation began in space group P4/mmm with 6 atoms in the primitive cell, and didn't keep that symmetry.", "Against the structure on which the magnetic orders were first compared, the lowest one's relaxation strains the crystal by up to 8.5% and shifts atoms by up to 0.04 Å."]}}